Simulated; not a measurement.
{"material": "amorphous SiO₂/largely crystalline HfO₂ with an oxide layer of 75% Be and 25% Sc", "family": "dipole layers between amorphous silica and largely crystalline hafnia", "design": {"dopant": "Sc", "codopant": "Be", "share": 75}, "added_cations_1e14_per_cm2": {"Be": 5.44, "Sc": 1.81}, "method": "Learned potentials made this structure. NEP89 quenched the two films, and PET-MAD relaxed them, and then, with every mass set to 25 u, melted the middle of the stack at 5000 K, held it at 3200 K for 4.5 ps, cooled it to 1400 K in 9 ps and then to 100 K, and relaxed it. r²SCAN at 500 eV (PAW, Γ point, dipole correction) then relaxed it for up to 12 steps, towards 0.12 eV/Å. Atoms tagged 0 stayed where the potentials put them, and those tagged 2 moved as one body. The undoped stacks' and crystalline oxides' values were calculated beforehand in the DFT code, with the same PAW files. A threshold shift is the vacuum step of a blank, which is the same stack with a layer of HfO₂, less this stack's.", "check_against_measurements": "This method missed its check: for six elements, differences between mean shifts were 0.32 V off, where 0.25 was allowed and predicting no change gives 0.44. That supports a large change's direction, and not its size. The other quantities are unchecked. No measured shift was compared for Be. Measured with Sc alone, in other stacks: −0.05 V for a whole film of its oxide, with fixed charge taken out (Adachi et al., ECS Transactions 11(4), 157, 2007).", "limits": "There is no silicon channel, gate metal or fixed charge, and the layer was put at the interface by hand. The potentials have no explicit long-range electrostatics. PET-MAD's energies favour large dipoles more than r²SCAN's do, so it probably exaggerates differences between layers. The slab's free faces can set its gap. The melt's height is fixed by an assumed volume for each oxide, which the added thickness mostly repeats.", "note": "This is one small glass. Its step scatters from glass to glass by 0.6 to 1.2 V, depending on the layer, so only the mean of many is a prediction. A state's shares are as the DFT code divides it among the atoms, and another division would give other shares.", "zero_of_the_shifts": "The blank only adds HfO₂ to HfO₂, which should shift nothing, yet its vacuum step lies 0.26 ± 0.05 V from that of the stack with no layer, for an unknown cause. So the zero of these shifts is unsure by about that much, and those from the blank were mostly more negative than the measured ones.", "threshold_shift_of_all_cells_V": {"mean": 0.051, "standard_error": 0.065, "cells": 128, "mean_from_the_stack_with_no_layer": 0.316}, "r2SCAN": {"vacuum_step_hafnia_less_silica_eV": -2.225, "slab_gap_eV": 3.295, "highest_filled_state_shares": {"O": 0.94, "Si": 0.04, "Hf": 0.0, "Be": 0.02, "Sc": 0.0}, "lowest_empty_state_shares": {"O": 0.4, "Si": 0.0, "Hf": 0.6, "Be": 0.0, "Sc": 0.0}, "threshold_shift_V": 0.637, "largest_force_left_eV_per_angstrom": 0.316, "dopants": {"Be": {"effective_coordination_number": 3.0, "oxygen_bond_angstrom": 1.551, "share_of_its_oxygens_on_Si": 0.62, "share_of_its_oxygens_on_Hf": 0.56}, "Sc": {"effective_coordination_number": 5.64, "oxygen_bond_angstrom": 2.123, "share_of_its_oxygens_on_Si": 0.1, "share_of_its_oxygens_on_Hf": 0.9}}, "Si_O_Si_bridges": 41, "oxygens_on_one_Si": 14, "O_O_bonds": 0}, "structure_from_the_learned_potentials": {"cell_angstrom": [10.5, 10.5, 28.0], "elements": "O Si O O Si O O O O O O O Si Si O O Si Si O O Si O O O O O O Si Si O Si Si O Si Si Si O Si O O O Si Si O O O O O Si Si O O Si Si O O O O O O Si O O O O Si O O O O Si O O O O Hf O O Hf O O O O O O O Hf O O O O O O Hf O O O O Hf O O O Hf Hf O O Hf Hf O O O O O O O O Hf O Hf O Hf Hf O Hf O Hf O Hf O Hf Hf O Hf O O Hf O Hf Hf O O Hf O Hf O Be O O Sc Be Be O Be Sc O O Be O O O Be", "tags": "11101010001001110000010010011111101100010101111100010010000101001011001012222211221111222121212211221211112221111112122212222121211121212221121111111111111111111", "positions_angstrom": [[1.757, 6.516, 16.471], [2.092, 6.868, 11.227], [9.444, 1.719, 11.857], [10.174, 3.996, 5.362], [4.859, 2.514, 11.284], [6.128, 1.006, 5.84], [5.639, 1.466, 10.332], [4.032, 7.667, 8.463], [0.287, 7.834, 7.678], [8.171, 8.088, 8.027], [4.422, 9.674, 13.216], [9.475, 1.37, 5.753], [5.433, 10.312, 6.734], [3.108, 4.192, 9.691], [9.779, 8.534, 10.023], [8.123, 1.452, 9.608], [9.619, 8.668, 8.427], [2.504, 10.096, 6.996], [2.319, 4.42, 5.74], [2.261, 8.677, 6.193], [0.765, 8.012, 6.133], [6.958, 6.88, 10.117], [1.303, 0.606, 6.623], [10.314, 9.224, 5.522], [9.926, 9.515, 12.404], [5.412, 8.695, 6.416], [7.575, 3.194, 5.664], [3.861, 10.493, 14.486], [4.442, 8.535, 12.097], [4.526, 3.84, 10.397], [7.022, 6.872, 11.754], [8.769, 2.628, 10.592], [9.864, 3.702, 9.916], [4.936, 7.294, 7.159], [3.03, 6.052, 15.476], [1.955, 2.146, 11.501], [6.409, 2.52, 7.966], [6.594, 1.3, 9.027], [6.242, 6.45, 7.606], [2.07, 2.999, 10.088], [8.523, 5.543, 8.586], [9.88, 8.087, 11.581], [10.264, 0.127, 6.407], [7.645, 3.519, 11.222], [1.269, 2.982, 12.793], [3.281, 7.364, 12.233], [6.697, 5.548, 12.539], [5.938, 7.98, 12.203], [9.132, 2.937, 6.07], [0.816, 5.0, 5.994], [6.099, 10.469, 8.217], [1.984, 7.943, 10.047], [6.217, 2.586, 6.341], [9.75, 4.507, 8.459], [4.113, 2.308, 17.278], [9.269, 3.171, 7.674], [0.504, 5.069, 7.592], [4.152, 6.164, 6.282], [0.719, 6.55, 5.43], [4.218, 9.2, 10.62], [3.755, 4.588, 6.513], [6.534, 6.312, 17.085], [2.544, 9.824, 8.588], [3.454, 4.271, 8.077], [0.594, 7.014, 11.877], [7.463, 6.754, 8.599], [5.581, 3.052, 12.652], [4.419, 1.495, 14.563], [3.888, 0.28, 6.593], [4.923, 3.544, 6.014], [3.254, 8.689, 9.441], [9.679, 10.195, 7.87], [0.212, 8.284, 15.027], [2.743, 2.396, 20.618], [0.017, 2.387, 20.813], [4.147, 7.637, 21.108], [2.775, 0.639, 22.569], [8.027, 0.639, 22.57], [9.782, 2.314, 13.877], [3.979, 0.309, 18.844], [0.011, 5.884, 20.817], [8.021, 4.138, 22.584], [1.418, 4.296, 18.41], [4.597, 9.815, 15.866], [2.575, 5.023, 14.349], [0.206, 3.856, 14.901], [9.394, 4.134, 21.109], [2.771, 4.136, 22.579], [0.336, 0.632, 22.628], [2.286, 10.261, 14.533], [2.734, 5.882, 20.621], [6.3, 9.132, 17.533], [7.984, 5.882, 20.623], [7.994, 5.783, 18.401], [7.994, 2.398, 20.623], [0.017, 9.382, 20.809], [3.924, 4.224, 18.999], [3.786, 7.682, 18.892], [1.484, 2.387, 22.201], [8.024, 7.635, 22.574], [3.759, 5.311, 16.782], [5.582, 7.642, 22.638], [5.859, 7.912, 15.949], [0.008, 3.956, 16.969], [1.198, 7.604, 18.71], [9.21, 4.117, 18.913], [4.147, 4.138, 21.108], [6.736, 2.39, 22.205], [5.263, 9.387, 20.816], [3.511, 1.841, 11.864], [9.231, 0.668, 18.937], [7.367, 8.475, 14.905], [8.841, 7.634, 18.885], [6.732, 4.086, 18.499], [5.647, 3.732, 15.209], [0.332, 7.635, 22.633], [5.222, 3.996, 17.175], [5.587, 0.638, 22.631], [9.399, 7.633, 21.105], [5.58, 4.138, 22.637], [7.978, 9.531, 18.536], [4.153, 0.64, 21.104], [2.772, 7.635, 22.576], [6.731, 5.887, 22.208], [5.268, 2.391, 20.816], [7.918, 2.37, 18.482], [5.26, 5.89, 20.822], [2.454, 9.336, 18.598], [2.741, 9.386, 20.62], [2.662, 5.974, 18.48], [0.025, 7.694, 17.033], [7.991, 2.786, 14.314], [1.483, 9.382, 22.201], [1.423, 9.439, 16.841], [7.993, 9.385, 20.621], [2.49, 2.436, 18.474], [0.329, 4.134, 22.635], [9.404, 0.634, 21.103], [6.734, 9.387, 22.203], [1.294, 2.32, 16.864], [6.718, 0.719, 18.825], [1.48, 5.882, 22.205], [6.67, 2.108, 16.75], [5.318, 0.588, 17.346], [9.264, 2.41, 16.979], [10.358, 0.377, 11.715], [1.221, 0.751, 11.29], [9.922, 0.63, 14.862], [9.12, 9.287, 14.45], [1.494, 4.033, 13.975], [6.93, 2.832, 15.355], [2.47, 5.481, 10.475], [6.774, 4.084, 12.294], [0.068, 0.692, 17.184], [4.122, 7.183, 15.13], [9.52, 5.866, 16.988], [1.396, 9.325, 15.257], [9.269, 9.395, 16.973], [1.443, 0.649, 18.778], [8.527, 7.418, 12.145], [5.002, 2.807, 14.09]]}, "structure_after_r2SCAN": {"cell_angstrom": [10.5, 10.5, 28.0], "elements": "O Si O O Si O O O O O O O Si Si O O Si Si O O Si O O O O O O Si Si O Si Si O Si Si Si O Si O O O Si Si O O O O O Si Si O O Si Si O O O O O O Si O O O O Si O O O O Si O O O O Hf O O Hf O O O O O O O Hf O O O O O O Hf O O O O Hf O O O Hf Hf O O Hf Hf O O O O O O O O Hf O Hf O Hf Hf O Hf O Hf O Hf O Hf Hf O Hf O O Hf O Hf Hf O O Hf O Hf O Be O O Sc Be Be O Be Sc O O Be O O O Be", "tags": "11101010001001110000010010011111101100010101111100010010000101001011001012222211221111222121212211221211112221111112122212222121211121212221121111111111111111111", "positions_angstrom": [[1.713, 6.529, 16.038], [2.047, 6.846, 11.194], [9.494, 1.728, 11.743], [10.174, 3.996, 5.362], [4.906, 2.539, 11.246], [6.128, 1.006, 5.84], [5.62, 1.446, 10.307], [4.032, 7.667, 8.463], [0.287, 7.834, 7.678], [8.171, 8.088, 8.027], [4.531, 9.61, 13.234], [9.475, 1.37, 5.753], [5.433, 10.312, 6.734], [3.128, 4.193, 9.669], [9.778, 8.504, 10.006], [8.141, 1.403, 9.557], [9.619, 8.668, 8.427], [2.504, 10.096, 6.996], [2.319, 4.42, 5.74], [2.261, 8.677, 6.193], [0.765, 8.012, 6.133], [6.976, 6.857, 10.127], [1.303, 0.606, 6.623], [10.314, 9.224, 5.522], [9.94, 9.564, 12.291], [5.412, 8.695, 6.416], [7.575, 3.194, 5.664], [3.846, 10.492, 14.384], [4.426, 8.463, 12.089], [4.542, 3.875, 10.403], [7.05, 6.782, 11.759], [8.782, 2.615, 10.488], [9.909, 3.704, 9.902], [4.936, 7.294, 7.159], [3.031, 6.17, 15.045], [2.008, 2.108, 11.371], [6.409, 2.52, 7.966], [6.594, 1.3, 9.027], [6.242, 6.45, 7.606], [2.139, 2.938, 9.969], [8.523, 5.543, 8.586], [9.86, 8.092, 11.555], [10.264, 0.127, 6.407], [7.624, 3.465, 11.095], [1.273, 3.008, 12.59], [3.185, 7.396, 12.226], [6.913, 5.44, 12.559], [5.844, 7.765, 12.212], [9.132, 2.937, 6.07], [0.816, 5.0, 5.994], [6.099, 10.469, 8.217], [1.974, 7.898, 9.998], [6.217, 2.586, 6.341], [9.75, 4.507, 8.459], [4.362, 2.583, 16.943], [9.269, 3.171, 7.674], [0.504, 5.069, 7.592], [4.152, 6.164, 6.282], [0.719, 6.55, 5.43], [4.204, 9.169, 10.637], [3.755, 4.588, 6.513], [6.517, 6.402, 16.735], [2.544, 9.824, 8.588], [3.454, 4.271, 8.077], [0.547, 6.987, 11.838], [7.463, 6.754, 8.599], [5.674, 2.956, 12.603], [4.665, 1.381, 14.61], [3.888, 0.28, 6.593], [4.923, 3.544, 6.014], [3.244, 8.679, 9.433], [9.679, 10.195, 7.87], [0.222, 8.414, 14.652], [2.946, 2.602, 20.129], [0.22, 2.594, 20.323], [4.35, 7.843, 20.619], [2.978, 0.845, 22.08], [8.23, 0.846, 22.08], [9.858, 2.523, 13.637], [4.182, 0.575, 18.431], [0.214, 6.09, 20.328], [8.224, 4.345, 22.094], [1.59, 4.479, 18.06], [4.253, 9.829, 15.91], [2.675, 5.117, 13.909], [0.259, 4.157, 14.518], [9.597, 4.341, 20.619], [2.974, 4.342, 22.089], [0.539, 0.839, 22.138], [2.282, 10.473, 14.17], [2.937, 6.088, 20.132], [6.405, 9.358, 17.103], [8.187, 6.088, 20.133], [8.139, 5.965, 17.97], [8.196, 2.604, 20.133], [0.22, 9.589, 20.32], [4.13, 4.5, 18.556], [4.01, 7.85, 18.374], [1.687, 2.593, 21.711], [8.226, 7.841, 22.084], [3.782, 5.453, 16.34], [5.785, 7.848, 22.149], [5.816, 8.029, 15.679], [0.205, 4.249, 16.572], [1.415, 7.825, 18.246], [9.404, 4.337, 18.444], [4.35, 4.345, 20.618], [6.938, 2.596, 21.716], [5.466, 9.593, 20.327], [3.543, 1.884, 11.866], [9.42, 0.872, 18.429], [7.28, 8.64, 14.636], [9.032, 7.842, 18.396], [6.941, 4.243, 18.09], [5.697, 3.838, 14.923], [0.535, 7.842, 22.144], [5.379, 4.353, 16.829], [5.79, 0.845, 22.141], [9.602, 7.839, 20.616], [5.783, 4.345, 22.147], [8.092, 9.758, 18.069], [4.356, 0.846, 20.615], [2.974, 7.841, 22.086], [6.934, 6.094, 21.719], [5.471, 2.597, 20.326], [8.118, 2.554, 17.977], [5.463, 6.096, 20.332], [2.764, 9.555, 17.995], [2.944, 9.592, 20.13], [2.77, 6.188, 18.044], [0.11, 7.88, 16.661], [8.009, 3.168, 13.784], [1.686, 9.589, 21.711], [1.446, 9.593, 16.412], [8.196, 9.592, 20.131], [2.676, 2.633, 18.015], [0.532, 4.34, 22.145], [9.607, 0.841, 20.613], [6.936, 9.593, 21.713], [1.488, 2.576, 16.391], [6.879, 0.951, 18.358], [1.682, 6.089, 21.715], [6.964, 2.202, 16.241], [5.462, 0.833, 16.856], [9.469, 2.685, 16.465], [10.399, 0.392, 11.61], [1.273, 0.718, 11.179], [9.998, 0.807, 14.559], [9.07, 9.443, 14.246], [1.531, 4.187, 13.608], [7.066, 3.073, 14.956], [2.431, 5.434, 10.494], [7.062, 3.925, 12.435], [0.248, 0.922, 16.712], [4.075, 7.36, 14.798], [9.568, 6.065, 16.533], [1.351, 9.498, 14.828], [9.308, 9.582, 16.484], [1.67, 0.836, 18.24], [8.492, 7.498, 12.157], [5.054, 2.759, 13.983]]}, "run_times": ["melt and quench of 2 cells with the learned potential PET-MAD, 64 runs (161 atoms): 1,920 to 4,810 s each on 4 vCPUs (AMD EPYC, Intel Xeon).", "r²SCAN relaxation, 128 runs (161 atoms): 111 to 1,269 s each on 16 vCPUs (AMD EPYC, Intel Xeon).", "HSE06 single point, 4 runs (161 atoms): 605 to 812 s each on 16 vCPUs (AMD EPYC, Intel Xeon)."]}